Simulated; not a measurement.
{"formula": "La4Ir", "space_group": "I4_1/amd", "property": "Bader charges", "method": {"name": "r²SCAN, with Bader's analysis of the density", "program": "our DFT code", "known_error": "In our tests on over 100 crystals, our DFT code's and VASP's mean charges of an element differed by 0.01 e in the median, and by about 0.3 e at most, in perchlorates, where our DFT code's match a calculation with all the electrons."}, "notes": ["A Bader charge is not an oxidation state: in a salt it's usually smaller, and in an alloy it also counts how the atoms share the space.", "Our own script averages the atoms' charges, and gives any maximum of the density on a bond between two like atoms of a non-metal or metalloid to those atoms.", "Electrons between the atoms, as in an electride, count as an atom's unless the density has a maximum there.", "The values leave out spin–orbit coupling."], "caution": "The crystal's structure or ground state is in some doubt; see the notes after the results.", "structure": {"origin_choice": 2, "cell": {"a": 8.964, "c": 8.776}, "sites": [["La", "16h", 0, 0.0476, 0.2079], ["Ir", "4a", 0, 0.75, 0.125]], "relaxed_in": "r²SCAN", "starting_structure": "a calculated one, made by putting other elements into a structure from the Materials Project or the Crystallography Open Database and relaxing it with the learned potential PET-OMat"}, "values": {"mean_charges_e": {"La": 0.58, "Ir": -2.31}, "mean_basin_volumes_Å3": {"La": 35.5, "Ir": 34.4}}, "ground_state": {"method": "r²SCAN", "program": "our DFT code", "energy_above_hull_meV_per_atom": 0, "magnetic_order": "ferromagnetic", "kind_of_order_is_decided_in_this_method": false}, "notes_on_the_results": {"notes": ["The remaining notes are on the crystal's structure and ground state.", "The magnetic order is undecided, since a rougher run with opposed spins, which are slight within the atomic spheres, ended near or below parallel spins and wasn't followed up. DFT often gives a metal weak moments that the real one lacks, so this one's may not be real."]}, "run_times": {"this_property": ["Our DFT code, r²SCAN single point with Bader charges (10 atoms, 256 k-points, spin-polarised): 34 s on 16 vCPUs (AMD EPYC)."]}}